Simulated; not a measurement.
{"formula": "HfOSe", "space_group": "P2_13", "property": "Pockels effect", "method": {"name": "r²SCAN perturbation theory for χ⁽²⁾, the Raman tensors, the Born charges and the vibrations at Γ, in a clamped cell at 0 K and at low optical frequency", "program": "The DFT code, with our own scripts for combining those by Veithen, Gonze and Ghosez's formula", "known_error": "In our tests on ten bulk crystals with gaps over 1.5 eV in r²SCAN, a main entry was typically 16% from the measured one and 0.6 to 1.3 times it, but three or four times off against films of AlN and GaN, and other entries were rougher."}, "notes": ["r is in Voigt's notation, with x, y and z along a, b and c. Symmetry gives the entries that aren't listed, and all change sign in the inverted crystal.", "Each largest value is over all polarisations of the light and directions of the field. The field's sense, which isn't given, is the one that makes r positive, and its parts' signs follow that.", "A field E changes the refractive index n by −n³rE/2.", "A direction in square brackets is a lattice vector's.", "The values leave out spin–orbit coupling.", "The remaining notes are on the crystal's structure and ground state.", "The gap in r²SCAN is typically 20 to 30% too narrow, by our tests.", "With spin–orbit coupling a gap in r²SCAN is usually too narrow, so it needn't be nearer the real one than the gap without."], "structure": {"cell": {"a": 5.806}, "sites": [["Hf", "4a", 0.3269, 0.3269, 0.3269], ["O", "4a", 0.9002, 0.9002, 0.9002], ["Se", "4a", 0.5902, 0.5902, 0.5902]], "relaxed_in": "r²SCAN", "starting_structure": "a calculated one from the Alexandria database"}, "values": {"largest_r_pm_per_V": 3.15, "largest_n3r_pm_per_V": 65.4, "largest_n3r_over_the_permittivity_along_the_field_pm_per_V": 3.88, "of_the_largest_r": {"light_polarised": "along [111]", "field": "along [111]", "electrons_part_pm_per_V": 2.13, "ions_part_pm_per_V": 1.02, "clamped_permittivity_along_the_field": 16.9, "vibrations_that_give_most": [{"frequency_cm-1": 165, "part_pm_per_V": 0.47, "kinetic_energy": "78% on Se and 19% on Hf"}, {"frequency_cm-1": 206, "part_pm_per_V": 0.24, "kinetic_energy": "52% on Se and 44% on Hf"}, {"frequency_cm-1": 185, "part_pm_per_V": 0.23, "kinetic_energy": "72% on Hf and 27% on Se"}]}, "r_pm_per_V": {"r41": -2.73}, "electrons_parts_pm_per_V": {"r41": -1.84}, "ions_parts_pm_per_V": {"r41": -0.88}, "refractive_index": 2.749}, "ground_state": {"method": "r²SCAN", "program": "dft", "energy_above_hull_meV_per_atom": 65, "magnetic_order": "none"}, "notes_on_the_results": {"notes": ["The electrons' response keeps r²SCAN's own gap, which is about 2.8 eV on its k-mesh, though a mesh can miss the band edges. The cell is clamped, as above its acoustic resonances, so the part that a piezoelectric strain adds is left out.", "The product n³r is largest for about the same light and field as r.", "The ratio of n³r to the clamped permittivity along the field is largest for about the same light and field as r."]}, "run_times": {"this_property": ["r²SCAN DFPT Raman tensors and χ⁽²⁾ with their ground state (12 atoms, 3×3×3 k-mesh, further k-points of its own for the field's response): 59 s on 16 vCPUs (Intel Xeon).", "r²SCAN DFPT Γ-point phonons, permittivity and Born charges with their ground state (12 atoms, 54 k-points, further k-points of its own for the field's response): 50 s on 16 vCPUs (Intel Xeon).", "Together these used 29 vCPU-minutes."]}}